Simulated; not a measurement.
{"formula": "La2Ir3AuGe4", "space_group": "P-4m2", "property": "orbital make-up of the electronic states", "method": {"name": "r²SCAN, with Löwdin's projections of the states", "program": "our DFT code", "known_error": "In our tests on 61 crystals, our DFT code and VASP agreed within 0.05 eV on a centre and 1 point on a share nine times in ten, but another choice of orbitals often changes a share by 10 to 60% of itself, and typically moves a centre by 0.1 eV, or by 0.3 for an early metal's d and 0.7 for a metal's p."}, "notes": ["Our DFT code projects the states on free atoms' orbitals, made orthogonal by Löwdin's method, and our own script averages over energy, so counts and shares are approximate.", "A shell's centre is the mean energy of the middle 80% of its filled states, over all its element's atoms, and its marks are the means around their 10% and 90% points. Its count includes its share of the bonds, so a formally empty shell has one too.", "Energies are from the Fermi level, and states are counted down to −12 eV, or −17 for La 5d, Ge 4s and Ge 4p. A shell may have gaps between its marks, so its centre is a mean and needn't be a level. Weight in a distant band can pull a mark far out, and the centre too.", "Densities of states are of both spins, and are converged to about 5%, except beside narrow peaks and in dips. Those at the Fermi level are averaged over about 0.1 eV, so beside a steep edge they take in its tail.", "The rest of the states lies in shells that aren't named, such as most elements' outer s, or in no orbital, as between the atoms. Most metals' empty p shells aren't projected on, so their neighbours' counts and shares take in part of that weight.", "The d shell of La is wide enough to take in part of the neighbours' states, so its weight in the filled states and at the Fermi level can be too high.", "The f shell of La is empty in the free atom, so its count is mixed in from other states, and its weight in the filled states and at the Fermi level depends much on the projection.", "These states are calculated without spin–orbit coupling, which would split Au 5d and Ir 5d."], "structure": {"cell": {"a": 4.368, "c": 10.111}, "sites": [["La", "2g", 0, 0.5, 0.2603], ["Ir", "1a", 0, 0, 0], ["Ir", "2g", 0, 0.5, 0.6216], ["Au", "1b", 0.5, 0.5, 0], ["Ge", "1c", 0.5, 0.5, 0.5], ["Ge", "1d", 0, 0, 0.5], ["Ge", "2g", 0, 0.5, 0.8625]], "relaxed_in": "r²SCAN", "starting_structure": "a calculated one from the Alexandria database"}, "values": {"filled_shells": {"La 5d": {"electrons_per_atom": 2.2, "centre_eV": -2.78, "lower_mark_eV": -8.4, "upper_mark_eV": -0.3}, "La 4f": {"electrons_per_atom": 0.2, "centre_eV": -1.97, "lower_mark_eV": -5.5, "upper_mark_eV": -0.3}, "Ir 5d": {"electrons_per_atom": 8.1, "centre_eV": -2.77, "lower_mark_eV": -5.1, "upper_mark_eV": -1.0}, "Au 5d": {"electrons_per_atom": 9.5, "centre_eV": -5.47, "lower_mark_eV": -6.5, "upper_mark_eV": -3.4}, "Ge 4s": {"electrons_per_atom": 1.4, "centre_eV": -9.21, "lower_mark_eV": -10.7, "upper_mark_eV": -3.5}, "Ge 4p": {"electrons_per_atom": 2.8, "centre_eV": -3.73, "lower_mark_eV": -6.9, "upper_mark_eV": -0.6}}, "states_at_the_fermi_level_per_eV_per_atom": 0.48, "mean_states_per_eV_per_atom_in_ranges_from_the_fermi_level": {"−1.5 to 0 eV": 0.6, "−0.3 to 0 eV": 0.6, "0 to 0.3 eV": 0.49, "0 to 1.5 eV": 0.4}, "shares_at_the_fermi_level_percent": {"Ir 5d": 32, "Ge 4p": 29, "La 5d": 24, "Au 5d": 3, "La 4f": 3, "Ge 4s": 2, "the rest": 7}, "states_at_the_fermi_level_per_eV_per_atom_of_its_element": {"La 5d": 0.59, "La 4f": 0.069, "Ir 5d": 0.52, "Au 5d": 0.15, "Ge 4s": 0.024, "Ge 4p": 0.35}}, "ground_state": {"method": "r²SCAN", "program": "our DFT code", "energy_above_hull_meV_per_atom": 64, "magnetic_order": "none"}, "notes_on_the_results": {"notes": ["Within 1.5 eV of the Fermi level the density of states, per eV and atom and averaged over about 0.1 eV, is highest (0.84) at −0.30 eV. It stays above half of that from −1.38 to +0.62 eV. Within 1.5 eV of the Fermi level it is lowest (0.28) at +1.35 eV."]}, "run_times": {"this_property": ["Our DFT code, r²SCAN single point with density of states (10 atoms, 256 k-points, 1,575-point k-mesh for the density of states): 33 s on 16 vCPUs (AMD EPYC)."]}}